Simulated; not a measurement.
{"formula": "BaIn2Sn9", "space_group": "R-3m", "property": "electric field gradients and quadrupole couplings", "method": {"name": "r²SCAN", "program": "dft", "known_error": "In our tests on 74 crystals, 83 quadrupole couplings of various elements lay typically 10% from the measured ones, and within 25% four times in five, though small ones can be far off."}, "notes": ["The gradients are for atoms at rest. Vzz is the tensor's principal value of largest size. A coupling is the size of eQVzz/h, for the isotope's tabulated quadrupole moment Q (Stone, IAEA, INDC(NDS)-0833, 2021). A site's number counts its element's sites in the structure's order.", "Spin–orbit coupling is left out, which can move the gradients at and beside In and Sn. In our tests it moved some heavy elements' by next to nothing, and Bi's in Bi₂Se₃ by over half.", "The remaining notes are on the crystal's structure and ground state.", "r²SCAN puts grey tin, the reference for Sn, about 0.1 eV per atom too far below white tin, the metal (against the real difference in Mehl et al., arXiv:2010.07168). So a metal's formation energy can be about 0.1 eV too high for each Sn atom, as our fit to measured intermetallics also finds, with a wide scatter. That changes its energy above the hull only where elemental Sn is a competing phase."], "caution": "Some of these results are doubtful; see the notes after them.", "values": {"sites": {"Ba": {"Vzz_1e21_V_per_m2": 2.55, "asymmetry": 0.0, "isotope": "137Ba", "quadrupole_coupling_size_MHz": 14.5, "highest_NQR_line_MHz": 7.27}, "In": {"Vzz_1e21_V_per_m2": -6.28, "asymmetry": 0.0, "Vzz_axis": "along c", "isotope": "115In", "quadrupole_coupling_size_MHz": 117, "highest_NQR_line_MHz": 19.5}, "Sn1": {"Vzz_1e21_V_per_m2": -3.88, "asymmetry": 0.0}, "Sn2": {"Vzz_1e21_V_per_m2": null}, "Sn3": {"Vzz_1e21_V_per_m2": -1.68, "asymmetry": 0.5}}}, "structure": {"cell": {"a": 6.641, "c": 28.896}, "sites": [["Ba", "3a", 0, 0, 0], ["In", "6c", 0, 0, 0.1412], ["Sn", "3b", 0, 0, 0.5], ["Sn", "6c", 0, 0, 0.344], ["Sn", "18h", 0.1533, 0.8467, 0.2455]], "relaxed_in": "r²SCAN", "starting_structure": "a calculated one from the Alexandria database"}, "ground_state": {"method": "r²SCAN", "program": "dft", "energy_above_hull_meV_per_atom": 215, "magnetic_order": "none"}, "notes_on_the_results": {"notes": ["In 10²¹ V/m², Vzz comes out as +1.05 (asymmetry 0.00) at Sn2. That isn't given as a value, since it changes much with the k-points.", "By Löwdin's projections, In's p orbital along the axis of Vzz holds 0.51 electrons, and the two across it 0.41 each on average. These counts move charge from anions to cations, so they compare only between sites with like neighbours, and to about 0.03 electron. In our tests an imbalance of under 0.2 electron followed the gradient poorly.", "At Ba, Sn1 and Sn3, a coarser mesh of k-points may change the gradient by up to a quarter, or by 0.04 × 10²¹ V/m² where it is small."]}, "run_times": {"this_property": ["r²SCAN single point with electric field gradients (12 atoms, 675 k-points): 16 s on 16 vCPUs (Intel Xeon).", "r²SCAN single point with electric field gradients (12 atoms, 256 k-points): 34 s on 4 vCPUs (Intel Xeon).", "r²SCAN single point (12 atoms, 256 k-points): 82 s on 4 vCPUs (Intel Xeon).", "Together these used 12 vCPU-minutes."]}}